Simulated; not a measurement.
{"formula": "Na2SeO4", "space_group": "Fddd", "property": "Seebeck coefficient against doping and temperature", "of": {"carriers": "holes"}, "method": {"name": "Boltzmann equation at a constant relaxation time, on HSE06's bands with spin–orbit coupling, as our own script fitted them to its levels and r²SCAN's", "program": "The DFT code and BoltzTraP2 26.3.1", "known_error": "In our only tests with gaps over 1 eV in r²SCAN, on three oxides and TiCoSb, whose gaps reach 2.2 eV, it fell short of all 14 measured coefficients, typically by a third."}, "notes": ["BoltzTraP2 interpolated the bands from 121 k-points that symmetry leaves distinct, and misses further points near the edges by about 1 meV.", "Each mass is that of one parabolic band with as many holes and the same conductivity or Seebeck coefficient.", "The values without an axis are for grains of all orientations side by side.", "While one sign of carrier conducts, the coefficient depends on how the relaxation time changes with energy, and not on its length. The second set of values has scattering in proportion to the density of states, which in doped crystals missed measurements by more, nearly always falling short, and sometimes had the wrong sign.", "Doping only moves the Fermi level in the static crystal's bands, which is crude at 10²¹ per cm³. Phonon drag and polarons are left out, and whether the crystal can be so doped or so heated isn't calculated.", "The remaining notes are on the crystal's structure and ground state.", "The gap in r²SCAN is typically 20 to 30% too narrow, by our tests."], "caution": "Some of these results are doubtful; see the notes after them.", "values": {"net_doping_per_cm3": [1e+18, 1e+19, 1e+20, 1e+21], "seebeck_coefficient_microvolt_per_K": {"300 K": [773, 575, 377, 180], "600 K": [818, 620, 421, 221], "900 K": [847, 648, 450, 251]}, "seebeck_coefficient_with_scattering_by_density_of_states_microvolt_per_K": {"300 K": [739, 541, 345, 167], "600 K": [813, 615, 416, 220], "900 K": [839, 641, 442, 243]}, "seebeck_coefficient_by_axis_microvolt_per_K": {"a": {"300 K": [774, 576, 378, 186], "600 K": [831, 633, 434, 236], "900 K": [861, 662, 464, 265]}, "b": {"300 K": [770, 572, 374, 179], "600 K": [821, 623, 424, 225], "900 K": [854, 656, 457, 259]}, "c": {"300 K": [775, 576, 378, 179], "600 K": [811, 612, 414, 212], "900 K": [836, 638, 439, 239]}}, "conductivity_over_relaxation_time_1e18_per_ohm_m_s": {"300 K": [0.0048, 0.048, 0.47, 4.4], "600 K": [0.0035, 0.035, 0.35, 3.3], "900 K": [0.0028, 0.028, 0.27, 2.6]}, "conductivity_over_relaxation_time_by_axis_1e18_per_ohm_m_s": {"a": {"300 K": [0.0023, 0.023, 0.22, 2.1], "600 K": [0.0018, 0.018, 0.18, 1.7], "900 K": [0.0015, 0.015, 0.15, 1.4]}, "b": {"300 K": [0.005, 0.05, 0.49, 4.6], "600 K": [0.0037, 0.037, 0.37, 3.5], "900 K": [0.003, 0.03, 0.3, 2.8]}, "c": {"300 K": [0.007, 0.07, 0.7, 6.6], "600 K": [0.0051, 0.051, 0.51, 4.8], "900 K": [0.0038, 0.038, 0.38, 3.6]}}, "fermi_level_below_the_valence_band_top_eV": {"300 K": [-0.17, -0.11, -0.05, 0.01], "600 K": [-0.4, -0.28, -0.16, -0.03], "900 K": [-0.64, -0.46, -0.28, -0.1]}, "conductivity_mass_in_electron_masses": {"300 K": [5.9, 5.9, 6.0, 6.4], "600 K": [8.0, 8.0, 8.0, 8.5], "900 K": [10, 10, 10, 11]}, "seebeck_mass_in_electron_masses": {"300 K": [8.7, 8.7, 8.7, 8.1], "600 K": [6.2, 6.2, 6.1, 5.7], "900 K": [5.1, 5.1, 5.1, 4.9]}, "highest_power_factor_over_relaxation_time_1e10_W_per_m_K2_s": {"300 K": 14, "600 K": 16, "900 K": 16}, "doping_at_that_power_factor_per_cm3": {"300 K": 1e+21, "600 K": 1e+21, "900 K": 1e+21}, "seebeck_coefficient_at_that_power_factor_microvolt_per_K": {"300 K": 183, "600 K": 221, "900 K": 251}, "gap_of_these_bands_eV": 5.65}, "structure": {"origin_choice": 2, "cell": {"a": 6.091, "b": 10.09, "c": 12.549}, "sites": [["Na", "16f", 0.125, 0.4403, 0.125], ["Se", "8a", 0.125, 0.125, 0.125], ["O", "32h", 0.03, 0.2763, 0.4477]], "relaxed_in": "r²SCAN", "starting_structure": "a measured one from the Crystallography Open Database"}, "ground_state": {"method": "r²SCAN", "program": "dft", "energy_above_hull_meV_per_atom": 0, "magnetic_order": "none"}, "notes_on_the_results": {"notes": ["The holes are so heavy that they may hop rather than move in bands, which the calculation assumes.", "The bands are r²SCAN's, corrected by a fit to HSE06's own levels at 38 k-points. Near the edges the fit misses a point that is left out of it by about 2 meV, on average.", "The bands have a gap of 5.65 eV, against a gap of 4.38 eV in r²SCAN with spin–orbit coupling.", "Within 0.3 eV of their top, the valence bands have maxima at a point near k = (0, 0.4, 0) (2 valleys), at Γ (one valley, 0.16 eV lower), at a point near k = (0, 0, 0.74) (2 valleys, 0.27 eV lower), at a point near k = (0.26, 0, 0) (2 valleys, 0.27 eV lower) and further off at other points. Here k is in the reciprocal axes of the conventional cell. Valleys with a barrier of under 15 meV between them count as one.", "The highest power factor is sought among the dopings of 10¹⁷ to 10²¹ per cm³ that give the coefficient the carriers' own sign, and leave the Fermi level within 0.5 eV of the gap. At 600 and 900 K it is still rising at one of those limits.", "The remaining notes are on the crystal's structure and ground state.", "Learned potentials relaxed some other structures of this formula and put them higher, and DFT didn't calculate them, so one may still be lower."]}, "run_times": {"this_property": ["r²SCAN+SOC single point with band energies, 5 runs (14 atoms, 48 k-points): from 8 s (bands at 4 k-points) to 22 s (bands at 80 k-points) on 16 vCPUs (AMD EPYC), summing to 61 s.", "Gaussian-process model of a hybrid's correction to the bands, 3 runs: 1 to 2 s each on 4 vCPUs (AMD EPYC), summing to 4 s.", "HSE06+SOC single point with band energies, 2 runs (14 atoms, 3×3×3 k-mesh, light settings): 66 s (bands at 12 k-points) and 72 s (bands at 18 k-points) on 16 vCPUs (AMD EPYC).", "BoltzTraP2, band interpolation and Boltzmann transport (14 atoms, 10 bands, 121 irreducible k-points): 6 s on 4 vCPUs (AMD EPYC).", "BoltzTraP2, band interpolation and search for valleys (14 atoms, 10 bands, 121 irreducible k-points): 3 s on 4 vCPUs (AMD EPYC).", "Together these used 54 vCPU-minutes."]}}